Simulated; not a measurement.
{"series": "Films of ScOs2 (space group P6_3/mmc) with diffuse faces", "what_changes": "the face and the current's direction", "about": "These values are gathered from the members' own records, and the series may have further members that aren't given here. A pair of members is compared in the methods that have both. The methods disagree on it if two put it in opposite orders, each by more than any stated margin, and it's otherwise too close to tell if one is within that margin. Signs are counted likewise. A percentage is null where the mean size is within the margin. Agreement between methods doesn't show that they're right.", "quantities": [{"quantity": "the resistivity at 10 nm and 295 K, in µΩ cm", "methods_and_checks": ["Plane-wave PAW DFT, on perfect crystals, each at its functional's own 0 K lattice. Each film or square line is a flawless single crystal at 295 K, with the bulk's bands, and with walls that are assumed to scatter every electron diffusely. Grain boundaries, liners, surface states and confinement are left out, so the narrowest widths only show that model's limit. It's solved in the relaxation-time approximation, in which each state takes the transport time of the nearest patch of the Fermi surface in the bulk's full Boltzmann solution for scattering by phonons. A mean is over 192 evenly spread orientations, as for long grains in series. This model passed its lab check on elemental metals' films. With diffuse faces the main method differed from 16 measured rises in resistivity of thin single-crystal films, of 6 elemental metals and nearly all from one laboratory, by 39% on average (12 too low), where our limit for passing is 50%, and gave about half of the one magnet's. It differed from 12 less certain values by a factor of 1.5 on average. An earlier study of this model missed a stricter limit on more films. Lines are unchecked. No compound has a firm check. The indices count a conventional cell whose a, b and c are 5.18, 5.18 and 8.53 Å. By 295 K its mean free path is as short as 1.3 nm, or a few atomic spacings, where the Boltzmann equation is unreliable."], "members": [{"member": "(0001), with the current along [11-20]", "r²SCAN": 112.0, "PBEsol": 94.6, "RPBE": 112.0, "r²SCAN with spin–orbit coupling": 161.0}, {"member": "(0001), with the current at right angles to [11-20]", "r²SCAN": 112.0, "PBEsol": 94.6, "RPBE": 112.0, "r²SCAN with spin–orbit coupling": 161.0}, {"member": "(10-10), with the current along [-12-10]", "r²SCAN": 112.0, "PBEsol": 95.1, "RPBE": 113.0, "r²SCAN with spin–orbit coupling": 163.0}, {"member": "(10-10), with the current at right angles to [-12-10]", "r²SCAN": 37.9, "PBEsol": 32.3, "RPBE": 37.3, "r²SCAN with spin–orbit coupling": 57.5}, {"member": "(11-20), with the current along [0001]", "r²SCAN": 37.9, "PBEsol": 32.3, "RPBE": 37.3, "r²SCAN with spin–orbit coupling": 57.5}, {"member": "(11-20), with the current at right angles to [0001]", "r²SCAN": 112.0, "PBEsol": 95.3, "RPBE": 113.0, "r²SCAN with spin–orbit coupling": 164.0}, {"member": "(10-11), with the current along [-12-10]", "r²SCAN": 112.0, "PBEsol": 95.4, "RPBE": 113.0, "r²SCAN with spin–orbit coupling": 164.0}, {"member": "(10-11), with the current at right angles to [-12-10]", "r²SCAN": 55.9, "PBEsol": 47.9, "RPBE": 55.8, "r²SCAN with spin–orbit coupling": 83.1}], "agreement": {"margin": 0.9, "all methods": {"on_each_member's_sign": {"agree": 8, "disagree": 0}, "on_each_pair's_order": {"agree": 17, "disagree": 0, "too_close_to_tell": 11}}, "PBEsol against r²SCAN": {"on_each_member's_sign": {"agree": 8, "disagree": 0}, "on_each_pair's_order": {"agree": 17, "disagree": 0, "too_close_to_tell": 11}, "mean_difference": -13.0, "mean_absolute_difference_as_percent_of_the_mean_size": 15.1, "mean_absolute_difference_in_changes_between_members_as_percent_of_their_mean_size": 15.9}, "RPBE against r²SCAN": {"on_each_member's_sign": {"agree": 8, "disagree": 0}, "on_each_pair's_order": {"agree": 17, "disagree": 0, "too_close_to_tell": 11}, "mean_difference": 0.212, "mean_absolute_difference_as_percent_of_the_mean_size": 0.6, "mean_absolute_difference_in_changes_between_members_as_percent_of_their_mean_size": 2.1}, "r²SCAN with spin–orbit coupling against r²SCAN": {"on_each_member's_sign": {"agree": 8, "disagree": 0}, "on_each_pair's_order": {"agree": 17, "disagree": 0, "too_close_to_tell": 11}, "mean_difference": 39.9, "mean_absolute_difference_as_percent_of_the_mean_size": 46.2, "mean_absolute_difference_in_changes_between_members_as_percent_of_their_mean_size": 43.5}}}]}